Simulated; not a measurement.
{"formula": "CaLa5In4", "space_group": "P4/mmm", "property": "relaxed structure and formation energy", "method": {"name": "r²SCAN", "program": "dft", "known_error": "On alloys and other crystals with few anions or none in our tests, it missed measured formation enthalpies by 0.05 eV per atom and volumes by 1.5% on average. Its competing phases and elements may have used any of our builds. Put on one zero, their energies agreed within 0.13 meV per atom in nine of ten, but about one magnetic run in fifty ended in another state."}, "notes": ["The hull is built from a list of measured and predicted phases of these elements, in the same method. Most of those were relaxed by a learned potential and then loosely by DFT, which in a few left the potential's cell as it was.", "The states at the Fermi level are averaged over about 0.1 eV.", "A label such as La1 counts that element's sites, in the structure's order.", "The formation energy is relative to fcc Ca, double hcp La and tetragonal In.", "Our list of phases has no other structure of this formula, so none was compared.", "r²SCAN can give a metal moments that are too large, or that the real one lacks, and can choose the wrong order."], "structure": {"cell": {"a": 3.992, "c": 20.632}, "sites": [["Ca", "1a", 0, 0, 0], ["La", "1d", 0.5, 0.5, 0.5], ["La", "2h", 0.5, 0.5, 0.123], ["La", "2h", 0.5, 0.5, 0.3106], ["In", "2g", 0, 0, 0.2131], ["In", "2g", 0, 0, 0.4054]], "relaxed_in": "r²SCAN", "before_relaxation": {"source": "a calculated one from the Alexandria database", "space_group": "P4/mmm", "cell": {"a": 3.966, "c": 20.791}, "sites": [["Ca", "1a", 0, 0, 0], ["La", "1d", 0.5, 0.5, 0.5], ["La", "2h", 0.5, 0.5, 0.1235], ["La", "2h", 0.5, 0.5, 0.3101], ["In", "2g", 0, 0, 0.2129], ["In", "2g", 0, 0, 0.4052]]}}, "values": {"formation_energy_eV_per_atom": -0.493, "energy_above_hull_meV_per_atom": 94, "cohesive_energy_eV_per_atom": 3.63, "band_gap_eV": 0.0, "states_at_fermi_level_per_eV_per_atom": 0.78, "unenhanced_sommerfeld_coefficient_mJ_per_K2_per_mol_of_atoms": 1.84, "density_g_per_cm3": 6.03, "volume_Å3_per_atom": 32.88, "magnetic_order": "antiferromagnetic", "kind_of_order_is_decided_in_this_method": true, "net_moment_μB_per_formula_unit": 0.0, "dimensions_of_bonding": 3, "is_polar": false, "nearest_neighbours_Å": {"La–In": 3.38, "Ca–La": 3.8}, "neighbours": {"Ca": "8 La at 3.80 Å and 4 Ca at 3.99 Å", "La1": "8 In at 3.43 Å and 6 La (2 at 3.91 and 4 at 3.99 Å)", "La2": "4 In at 3.38 Å, 4 Ca at 3.80 Å and 5 La (1 at 3.87 and 4 at 3.99 Å)", "La3": "8 In (4 at 3.43 and 4 at 3.47 Å) and 6 La (1 at 3.87, 1 at 3.91 and 4 at 3.99 Å)", "In1": "8 La (4 at 3.38 and 4 at 3.47 Å)", "In2": "8 La at 3.43 Å"}, "shortest_distances_of_other_pairs_Å": {"In–In": 3.9}, "lowest_mixture_of_other_formulas": [{"formula": "La5In3", "space_group": "I4/mcm", "share_of_atoms": 0.4, "formation_energy_eV_per_atom": -0.547, "structure_is_by_analogy": true}, {"formula": "LaIn", "space_group": "I4/mmm", "share_of_atoms": 0.3, "formation_energy_eV_per_atom": -0.66, "structure_is_from": "our own calculations"}, {"formula": "CaLaIn", "space_group": "P6_3/mmc", "share_of_atoms": 0.3, "formation_energy_eV_per_atom": -0.569, "structure_is_from": "OQMD"}], "energy_above_that_mixture_meV_per_atom": 94}, "notes_on_the_results": {"notes": ["DFT reaches this structure both by itself and after a learned potential has taken the relaxation's first steps. No distortion of lower symmetry was looked for, except any that an order of spins or orbitals brings, so the crystal may be unstable against one."]}, "run_times": {"relaxation_and_ground_state": ["The learned potential PET-MAD, first guess at the structure, which DFT may not use (10 atoms): 13 s on 4 vCPUs (AMD EPYC).", "r²SCAN single point, 8 runs (10 atoms): from 10 s (98 k-points, light settings) to 52 s (98 k-points, spin-polarised, light settings) on 4 vCPUs (AMD EPYC), summing to 3.8 min.", "r²SCAN single point, 12 runs (spin-polarised): from 7 s (20 atoms, 50 k-points, light settings) to 37 s (10 atoms, 324 k-points) on 16 vCPUs (AMD EPYC), summing to 3.5 min.", "r²SCAN relaxation, 4 runs (10 atoms, spin-polarised): from 14 s (50 k-points, 3 steps) to 67 s (243 k-points, 11 steps) on 16 vCPUs (AMD EPYC), summing to 2.6 min.", "r²SCAN single point with band energies (10 atoms, 324 k-points, bands at 96 k-points, spin-polarised): 76 s on 16 vCPUs (AMD EPYC).", "Together these used 2.2 vCPU-hours."]}}